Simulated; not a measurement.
{"formula": "Ti6ON2", "space_group": "P-31m", "property": "surface energy and work function", "of": {"face": "(1 0 -1 0)", "terminations": ["Ti2N, with Ti2N at 1.47 Å beneath it as cut", "Ti2O, with Ti2N at 1.50 Å beneath it as cut"]}, "method": {"name": "r²SCAN on a slab", "program": "dft", "known_error": "In our r²SCAN tests, work functions were 0.2 eV too low on average and up to 0.7 (37 faces of 16 crystals), and five elements' mean surface energies within 21% of measurement; compounds' are untested."}, "notes": ["The surface stress is rough: in our test on one face of a metal, it went from 0.8 to 1.9 N/m with the mesh and the thickness.", "The cut breaks 48.7 Ti–Ti (2.93 to 3.02 Å), 8.1 Ti–N (2.09 Å) and 8.1 Ti–O (2.12 Å) bonds per nm², for the two new faces together.", "The slab's two sides differ, so its energy and stress are their means, and any pair of numbers is in the order of the terminations.", "The slab is bare and stoichiometric. A learned potential (PET-OMat) chose its cut and starting positions, from which r²SCAN relaxed it, with its middle held. A reconstruction may have been missed, and no other thickness was tried."], "structure": {"cell": {"a": 5.171, "c": 4.762}, "sites": [["Ti", "6k", 0.3373, 0, 0.2528], ["O", "1a", 0, 0, 0], ["N", "2c", "1/3", "2/3", 0]], "relaxed_in": "r²SCAN", "starting_structure": "a calculated one from the Alexandria database", "slab": {"atoms": 27, "thickness_A": 13.4, "surface_cell": {"a": 4.76, "b": 5.17, "gamma": 90.0}}}, "values": {"mean_surface_energy_J_per_m2": 2.44, "work_function_eV": [3.15, 3.15], "mean_tensile_surface_stress_averaged_over_directions_N_per_m": 1.3, "outer_atoms_move_out_from_slab_middle_A": [{"N": -0.15, "Ti": -0.03}, {"Ti": -0.09, "O": -0.11}]}, "ground_state": {"method": "r²SCAN", "program": "dft", "energy_above_hull_meV_per_atom": 15, "magnetic_order": "none"}, "notes_on_the_results": {"notes": ["Another cut of this face gives 2.45 J/m²."]}, "run_times": {"this_property": ["The learned potential PET-OMat, first guess at the structure, which DFT may not use (9 atoms): 12 s on 4 vCPUs (AMD EPYC).", "The learned potential PET-OMat, screening and relaxations of candidate slabs, 3 runs (at most 112 atoms): from 32 s (1 face) to 2.2 min (13 faces) on 16 vCPUs, summing to 3.7 min.", "r²SCAN relaxation in a fixed cell (45 atoms, 36 k-points, cell with vacuum, 5 steps): 31 s on 16 vCPUs (AMD EPYC).", "r²SCAN single point (45 atoms, 64 k-points, cell with vacuum): 29 s on 16 vCPUs (AMD EPYC).", "r²SCAN single point, 2 runs (9 atoms): 22 s (1,694 k-points) and 65 s (1,856 k-points) on 4 vCPUs (Intel Xeon 6975P-C).", "r²SCAN single point (18 atoms, 960 k-points): 5 s on one H100 GPU.", "r²SCAN relaxation in a fixed cell, 3 runs (cell with vacuum): from 12 s (27 atoms, 49 k-points, 4 steps) to 92 s (54 atoms, 36 k-points, 6 steps) on 16 vCPUs (AMD EPYC), summing to 2.6 min.", "r²SCAN single point, 4 runs: from 11 s (27 atoms, 121 k-points, cell with vacuum) to 82 s (54 atoms, 64 k-points, cell with vacuum) on 16 vCPUs (AMD EPYC), summing to 3.1 min.", "Together these used 2.9 vCPU-hours and 5 s of an H100.", "These runs were for 4 cuts of its faces together."]}}